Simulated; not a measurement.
{"formula": "P2TeS6", "space_group": "R3", "property": "point defect", "of": {"defect": "F on S's site", "site": ["S", "9b", 0, 0.6828, 0.1427]}, "method": {"name": "r²SCAN+rVV10 supercell at one k-point, searched from several starting structures in PBEsol, corrected for its size, and set against HSE06's band edges", "program": "VASP 6.6.1, with our DFT code for the band edges and the permittivity, and pydefect 0.10.1 for the correction"}, "notes": ["Charges from +3 to −1 were calculated, in a supercell of 54 atoms whose images lie 11.4 Å apart. There, at one mean-value k-point, away from Γ, VASP relaxed 18 defect structures with PBEsol, and then, with r²SCAN+rVV10, the best at each charge that the defect held. A relaxation stops, often at its first step in the second functional, once it is predicted to gain under 4 meV more in the first or 8 meV in the second, and that gain is counted. One that runs out of steps may have up to 50 meV left. The size correction (after Kumagai and Oba) uses a static permittivity of 6 to 32 by axis. Of two sites it is on the one that is lowest at a charge of +1, by 0.00 eV in PBEsol. Its other charges were started only there, and on another site its levels may differ.", "The remaining notes are on the crystal's structure and ground state.", "The gap in r²SCAN+rVV10 is typically 20 to 30% too narrow, by our tests.", "With spin–orbit coupling a gap in r²SCAN+rVV10 is usually too narrow, so it needn't be nearer the real one than the gap without."], "caution": "Some of these results are doubtful; see the notes after them.", "values": {"host_band_gap_eV": 1.99, "stable_charges": [1, 0, -1], "transition_levels": [{"charges": "+1/0", "above_valence_band_eV": 0.96, "below_conduction_band_eV": 1.03}, {"charges": "0/-1", "above_valence_band_eV": 1.34, "below_conduction_band_eV": 0.65}], "formation_energy_with_fermi_level_at_valence_band_top_eV": {"+1": -0.01, "0": 0.94, "-1": 2.29}, "formation_energy_with_fermi_level_in_mid_gap_eV": 0.94, "growth_for_these_energies": {"favours_the_defect": "most", "chemical_potentials_from_elements_at_0_K_eV": {"F": -3.33, "S": -0.06}, "in_equilibrium_with": ["elemental Te", "solid P₄S₁₀ from the Materials Project", "solid PSF₃ (structure by analogy)"]}, "unpaired_electrons": {"+1": 0, "0": 1, "-1": 0}}, "structure": {"cell": {"a": 6.141, "c": 19.541}, "sites": [["P", "3a", 0, 0, 0], ["P", "3a", 0, 0, 0.1136], ["Te", "3a", 0, 0, 0.3896], ["S", "9b", 0, 0.6828, 0.1427], ["S", "9b", -0.0084, 0.3126, 0.9712]], "relaxed_in": "r²SCAN+rVV10", "starting_structure": "a guess, made by putting other elements into another crystal's structure, and relaxing or resizing it with learned potentials"}, "ground_state": {"method": "r²SCAN+rVV10", "program": "our DFT code", "energy_above_hull_meV_per_atom": 0, "magnetic_order": "none"}, "notes_on_the_results": {"notes": ["Aligned by the mean electrostatic potential, HSE06's valence-band top lies 0.21 eV below r²SCAN+rVV10's, and its conduction-band bottom 0.17 eV above r²SCAN+rVV10's, whose gap is 1.62 eV with the supercell's settings. These values leave out spin–orbit coupling, which narrows the ground state's gap by 0.17 eV. Unless it is said below, a deep level stays put while those edges move, so its depth changes by that edge's shift.", "At a charge of +1, it has 1 P at 1.61 Å, where S had 1 P at 2.03 Å, and lies 0.6 Å off the site. At a charge of 0, with one unpaired electron and 81% of the atoms' spin on one Te and one S, it has 1 P at 1.60 Å, where S had 1 P at 2.03 Å, and lies 0.7 Å off the site. At a charge of −1, it has 1 Te at 1.94 Å, where S had 1 P at 2.03 Å (of which 1 P is now 2.72 Å away), and lies 1.0 Å off the site.", "At a charge of +1 the defect can capture an electron from the conduction-band bottom, which frees 1.03 eV. Its luminescence isn't settled, since with the atoms held the charge of 0 didn't stay on the defect, so these numbers are only for information. The atoms then move, by 5.3 amu^½ Å in mass-weighted distance, and give 0.86 eV to phonons, so the emission peaks at 0.17 eV. Of that relaxation, 0.07 eV is the correction for the cell's size, mostly for the ions' polarisation beyond it. The motion and its forces are only those within the cell. By the forces that set off that motion, the phonons' mean energy is 16 meV, and so the Huang–Rhys factor is 54. That makes the band 0.28 eV wide at half its height in the cold, and 0.50 eV at 300 K. The two states' parabolas cross 0.01 eV up, which is the classical barrier to capture without light. Any error in HSE06's gap passes into these energies.", "With the Fermi level at the valence-band top, the formation energy is 2.31 eV at a charge of +3. By these runs that charge is never stable, and in a larger cell the defect may not keep it.", "F₂ is taken as no richer than at 1000 K and 1 bar, and all else is at 0 K. With the Fermi level less than 0.01 eV above the valence-band top its energy is below zero, so it would form until it had pushed the Fermi level back.", "By this method, the last electron at a charge of −1 is bound hardly more deeply, if at all, than one that traps itself in the perfect crystal, which gains 0.56 eV with its self-interaction avoided. So it may belong or pass to the host, and that charge may not be stable. Only the nearest neighbours are listed, so longer bonds may be left out."], "on_the_method": {"known_error": "Twenty donors' levels were 0.15 eV from measured ones on average, but the seven deeper than 0.1 eV were 0.4 off and the worst 1.4; formation energies were 0.5 eV off for Schottky and Frenkel pairs, nearly all in halides, and a like calculation of neutral oxygen vacancies was 0.8 eV off."}}, "run_times": {"this_property": ["Our DFT code, r²SCAN single point, 2 runs (9 atoms): 8 s (4×4×4 k-mesh) and 14 s (200 k-points) on 4 vCPUs (AMD EPYC).", "Our DFT code, r²SCAN single point with band energies, 3 runs (9 atoms, 4×4×4 k-mesh): from 30 s (bands at 30 k-points) to 37 s (bands at 49 k-points) on 4 vCPUs (Intel Xeon), summing to 1.7 min.", "Our DFT code, HSE06 single point with band energies (9 atoms, 4×4×4 k-mesh, bands at 3 k-points): 92 s on 16 vCPUs (AMD EPYC).", "Our DFT code, r²SCAN single point with band energies (9 atoms, 98 k-points, bands at 4 k-points): 6 s on 4 vCPUs (AMD EPYC).", "Our DFT code, r²SCAN DFPT Γ-point phonons, permittivity and Born charges with their ground state (9 atoms, 81 k-points, further k-points of its own for the field's response): 22 s on 16 vCPUs (AMD EPYC).", "pydefect, finite-size charge corrections, 19 runs: 2 to 3 s each on 4 vCPUs (AMD EPYC), summing to 45 s.", "Its runs, timed or not, include those on the perfect crystal, and any on an element, but not those behind its hull of competing phases."]}}